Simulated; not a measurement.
{"formula": "La2IrPdAg", "space_group": "P4/nmm", "property": "optical response and colour of a metal", "method": {"name": "r²SCAN", "program": "dft", "known_error": "In our tests on 21 metals, its reflectance near 633 nm missed the measured one by 4 percentage points in the median, but by 19 to 28 in copper, TiN and AuAl₂, and in an earlier test by 38 in VN."}, "notes": ["The spectrum is that of independent particles, without local fields or spin–orbit coupling. The free electrons' damping isn't calculated, but taken as 0.1 eV. The transitions between bands are smeared by 0.1 eV, and their lifetimes, which would smooth peaks and dips, are left out.", "A reflectance is a flat surface's at normal incidence, and the colour is that of its mirror reflection in daylight. They and ε are means over polarisations. The film is free-standing and has that mean ε, and the sunlight is AM1.5G. The sphere is far smaller than the wavelength, and a value for a range is a mean over photon energy. The dip is the lowest clear local minimum from 390 to 750 nm, and its place is only rough.", "r²SCAN puts the filled d bands of Ag too high, so any transitions from them begin too low, in a true metal by some tenths of an eV. r²SCAN misplaces the f levels of La, so the transitions from or to them are unreliable.", "The lowest plasmon is taken as the first energy at which ε₁ rises through zero with an ε₂ under 2, or under 5 if that zero is sharp. The strongest peak of energy loss can lie far higher. Over 8 eV ε₁ often grazes zero, so the plasmon can be many eV wide, and another zero could have counted. Its energy hasn't been tested against measurement."], "structure": {"origin_choice": 2, "cell": {"a": 4.166, "c": 13.931}, "sites": [["La", "2c", 0.25, 0.25, 0.1934], ["La", "2c", 0.25, 0.25, 0.6071], ["Ir", "2c", 0.25, 0.25, 0.3895], ["Pd", "2c", 0.25, 0.25, 0.8564], ["Ag", "2a", 0.75, 0.25, 0]], "relaxed_in": "r²SCAN", "starting_structure": "a calculated one from the Alexandria database"}, "values": {"unscreened_plasma_energy_of_free_electrons_eV": 3.78, "least_unscreened_plasma_energy_over_polarisations_eV": 2.56, "polarisation_of_plasmon_and_onset": "across c", "lowest_plasmon_eV": 10.74, "interband_onset_eV": null, "reflectance_percent": {"450 nm": 49, "550 nm": 49, "633 nm": 52, "650 nm": 52}, "permittivity_at_633_nm": {"ε1": 1.8, "ε2": 20}, "dip_in_reflectance": {"wavelength_nm": 420, "reflectance_percent": 47}, "interband_ε2": {"0.5 eV": 43, "0.75 eV": 38, "1 eV": 28, "1.25 eV": 20, "1.5 eV": 22, "2 eV": 20, "3 eV": 15, "5 eV": 8.0}, "colour_CIELAB": {"L*": 76, "a*": 1, "b*": 1, "C*": 2}, "sunlight_absorbed_by_an_opaque_piece_percent": 46, "daylight_through_a_10_nm_film_percent": 25, "width_of_hyperbolic_range_eV": 0.0, "absorption_of_a_small_sphere_in_water_um2_per_um3": {"400 to 700 nm": 15, "700 to 1350 nm": 5.9}, "mean_interband_ε2_from_800_to_2500_nm": 29}, "ground_state": {"method": "r²SCAN", "program": "dft", "energy_above_hull_meV_per_atom": 47, "magnetic_order": "none"}, "notes_on_the_results": {"notes": ["The free electrons' plasma energy is 3.78 eV (4.3 across c and 2.6 along c). The plasmon is given for light polarised across c, where the crystal conducts best. That polarisation's ε₁ first rises through zero at 1.22 eV, but with an ε₂ of 21 that is too damped to count as a plasmon. The lowest zero that is sharp, or has little loss, is the plasmon at 10.74 eV.", "Up to 8 eV, the mean ε₂ of the transitions between bands has a local peak of 43 at 0.6 eV. For light polarised across c, the ε₂ of the transitions between bands is already over 1 at 0.3 eV, the lowest energy that is looked at, so no onset is given. A clear window, in which it stays under 1 just above the plasmon, is looked for only where the plasmon lies under 5 eV.", "At 633 nm, depending on the polarisation, it reflects 54% across c and 48% along c, a contrast of 6 points.", "The absorption of a small sphere of it in water has no strong, clear peak between 0.5 and 5 eV, but rises to 65 μm² per μm³ by 5 eV. The sphere's plasmon needs ε₁ near −3.5 and a small ε₂.", "From 2.47 eV to 3.78 eV, ε₁ is negative for one polarisation and positive for another, and that is the widest of several such stretches. But to count as hyperbolic it has to be larger in size than ε₂ in both, and no such range is 0.05 eV wide. Within that stretch it comes nearest at 3.39 eV, where ε is −3.1 + 14i across c and 3.2 + 14i along c."]}, "run_times": {"this_property": ["r²SCAN single point with independent-particle optics (10 atoms, 256 k-points, 128-point k-mesh for the optics, 214 bands, k·p interpolation between the k-points): 2.2 min on 4 vCPUs (AMD EPYC)."]}}